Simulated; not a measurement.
{"formula": "Sc11Ir4", "space_group": "Fm-3m", "property": "Bader charges", "method": {"name": "r²SCAN, with Bader's analysis of the density", "program": "our DFT code", "known_error": "In our tests on over 100 crystals, our DFT code's and VASP's mean charges of an element differed by 0.01 e in the median, and by about 0.3 e at most, in perchlorates, where our DFT code's match a calculation with all the electrons."}, "notes": ["Sites are numbered by element in the order of the structure's list, and are given only where an element's atoms differ by 0.05 e or more.", "A Bader charge is not an oxidation state: in a salt it's usually smaller, and in an alloy it also counts how the atoms share the space.", "Our own script averages the atoms' charges, and gives any maximum of the density on a bond between two like atoms of a non-metal or metalloid to those atoms.", "Electrons between the atoms, as in an electride, count as an atom's unless the density has a maximum there.", "The values leave out spin–orbit coupling."], "structure": {"cell": {"a": 13.35}, "sites": [["Sc", "24e", 0.1978, 0, 0], ["Sc", "32f", 0.1566, 0.1566, 0.1566], ["Sc", "32f", 0.3827, 0.3827, 0.3827], ["Ir", "4a", 0, 0, 0], ["Ir", "4b", 0.5, 0.5, 0.5], ["Ir", "24d", 0, 0.25, 0.25]], "relaxed_in": "r²SCAN", "starting_structure": "a measured one from the Crystallography Open Database"}, "values": {"mean_charges_e": {"Sc": 1.38, "Ir": -3.8}, "charges_of_unlike_sites_e": {"Sc1": 1.37, "Sc2": 1.34, "Sc3": 1.44, "Ir1": -3.8, "Ir2": -3.75, "Ir3": -3.81}, "mean_basin_volumes_Å3": {"Sc": 12.4, "Ir": 40.1}}, "ground_state": {"method": "r²SCAN", "program": "our DFT code", "energy_above_hull_meV_per_atom": 0, "magnetic_order": "none"}, "run_times": {"this_property": ["Our DFT code, r²SCAN single point with Bader charges (30 atoms, 6×6×6 k-mesh): 32 s on 16 vCPUs (AMD EPYC)."]}}